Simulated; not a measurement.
{"formula": "AgScCl4", "space_group": "C2/m", "property": "effective masses", "method": {"name": "r²SCAN+rVV10 without spin–orbit coupling or phonons, as the bare bands' conductivity masses, averaged over each edge's carriers at 300 K", "program": "The DFT code and BoltzTraP2 26.3.1", "known_error": "In our tests against HSE06 with spin–orbit coupling, r²SCAN's mean masses were 8% off for the electrons of 12 semiconductors and 13% off for the holes of nine, which were mostly too light."}, "notes": ["The layers lie in the bc plane.", "A carrier's mass is the harmonic mean over directions.", "The distance to the next band is the least at one k-point, among the states within 0.1 eV of the edge.", "Values are capped at 50 mₑ. A heavier mass is only rough, and the interpolation's noise can make it far too light.", "Coordinates of k are in the reciprocal axes of the conventional cell.", "The remaining notes are on the crystal's structure and ground state.", "r²SCAN+rVV10 puts Cu's and Ag's filled d levels too high, so such a compound's gap is typically 1 to 2 eV too narrow, and can close."], "structure": {"cell": {"a": 13.132, "b": 3.73, "c": 6.973, "beta": 121.66}, "sites": [["Ag", "2a", 0, 0, 0], ["Sc", "2d", 0, 0.5, 0.5], ["Cl", "4i", 0.1322, 0, 0.5062], ["Cl", "4i", 0.3863, 0, 0.0873]], "relaxed_in": "r²SCAN+rVV10", "starting_structure": "a calculated one from the Alexandria database"}, "values": {"electron_mass_mₑ": 1.9, "electron_masses_by_direction_mₑ": {"along b": 0.67, "along a": 28, "normal to the ab plane": "over 50"}, "electron_mass_within_layers_mₑ": 1.3, "electron_density_of_states_mass_mₑ": 6.4, "effective_density_of_conduction_states_at_300_K_per_cm3": 4.1e+20, "conduction_bottom_at": "zone-boundary point k = (1, 0, −0.5)", "distance_to_the_next_conduction_band_eV": 0.7, "hole_mass_mₑ": 1.9, "hole_masses_by_direction_mₑ": {"along b": 1.2, "at 17° from c": 1.8, "at 17° from the normal to the bc plane": 4.9}, "hole_mass_within_layers_mₑ": 1.5, "hole_density_of_states_mass_mₑ": 2.9, "effective_density_of_valence_states_at_300_K_per_cm3": 1.3e+20, "valence_top_at": "zone-boundary point k = (1, 0, −0.5)", "distance_to_the_next_valence_band_eV": 0.76}, "ground_state": {"method": "r²SCAN+rVV10", "program": "dft", "energy_above_hull_meV_per_atom": 39, "magnetic_order": "none"}, "notes_on_the_results": {"notes": ["Electrons, whose edge lies at the zone-boundary point k = (1, 0, −0.5): 0.67 mₑ along b, 27.9 along a and 490 normal to the ab plane, with a harmonic mean of 1.95. Within the layers the mass runs from 0.67 mₑ along b to 84 along c, with a harmonic mean of 1.32, or 1.31 with the heavier counted as 50. Their density-of-states mass, with all bands and valleys, is 6.45 mₑ. At the edge's own wavevector, the next band lies 0.88 eV higher. Among the states within 0.1 eV of the edge, that vertical distance falls to about 0.70 eV."]}, "run_times": {"this_property": ["r²SCAN+rVV10 single point with band energies (6 atoms, 72 k-points, bands at 111 k-points): 15 s on 4 vCPUs (Intel Xeon).", "r²SCAN+rVV10 single point with band energies, 4 runs (6 atoms, 72 k-points): from 4 s (bands at 252 k-points) to 18 s (bands at 320 k-points) on 16 vCPUs (Intel Xeon), summing to 37 s.", "BoltzTraP2, band interpolation and Boltzmann transport (6 atoms, 2 bands, 613 irreducible k-points): 7 s on 4 vCPUs (AMD EPYC).", "Together these used 11 vCPU-minutes."]}}